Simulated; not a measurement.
{"formula": "C5H3ClN6Pd", "space_group": "C2/c", "property": "electric field gradients and quadrupole couplings", "method": {"name": "r²SCAN+rVV10", "program": "dft", "known_error": "In our tests on 74 crystals, 83 quadrupole couplings of various elements lay typically 10% from the measured ones, and within 25% four times in five, though small ones can be far off."}, "notes": ["The gradients are for atoms at rest. Vzz is the tensor's principal value of largest size. A coupling is the size of eQVzz/h, for the isotope's tabulated quadrupole moment Q (Stone, IAEA, INDC(NDS)-0833, 2021). A site's number counts its element's sites in the structure's order.", "Our tests had no ²H, and no ¹⁴N in a molecule. Where water or a CH₃, NH₃ or NH₄ group turns, a measured coupling is an average, and can be far smaller.", "The remaining notes are on the crystal's structure and ground state.", "In a crystal of molecules, the gap in r²SCAN+rVV10 was typically 35 to 45% narrower than by G₀W₀ in our tests."], "caution": "Some of these results are doubtful; see the notes after them.", "values": {"sites": {"Pd": {"Vzz_1e21_V_per_m2": null}, "C1": {"Vzz_1e21_V_per_m2": 3.01, "asymmetry": 0.12}, "C2": {"Vzz_1e21_V_per_m2": 3.79, "asymmetry": 0.89}, "C3": {"Vzz_1e21_V_per_m2": 4.2, "asymmetry": 0.56}, "C4": {"Vzz_1e21_V_per_m2": 2.18, "asymmetry": 0.88}, "C5": {"Vzz_1e21_V_per_m2": -1.5, "asymmetry": 0.27}, "N1": {"Vzz_1e21_V_per_m2": -3.13, "asymmetry": 0.32, "isotope": "14N", "quadrupole_coupling_size_MHz": 1.55, "highest_NQR_line_MHz": 1.28}, "N2": {"Vzz_1e21_V_per_m2": -9.58, "asymmetry": 0.24, "isotope": "14N", "quadrupole_coupling_size_MHz": 4.74, "highest_NQR_line_MHz": 3.84}, "N3": {"Vzz_1e21_V_per_m2": -9.29, "asymmetry": 0.54, "isotope": "14N", "quadrupole_coupling_size_MHz": 4.59, "highest_NQR_line_MHz": 4.06}, "N4": {"Vzz_1e21_V_per_m2": 6.32, "asymmetry": 0.24, "isotope": "14N", "quadrupole_coupling_size_MHz": 3.12, "highest_NQR_line_MHz": 2.53}, "N5": {"Vzz_1e21_V_per_m2": -9.14, "asymmetry": 0.28, "isotope": "14N", "quadrupole_coupling_size_MHz": 4.52, "highest_NQR_line_MHz": 3.7}, "N6": {"Vzz_1e21_V_per_m2": 5.39, "asymmetry": 0.52, "isotope": "14N", "quadrupole_coupling_size_MHz": 2.66, "highest_NQR_line_MHz": 2.35}, "H1": {"Vzz_1e21_V_per_m2": 2.85, "asymmetry": 0.06, "isotope": "2H", "quadrupole_coupling_size_MHz": 0.197, "highest_NQR_line_MHz": 0.15}, "H2": {"Vzz_1e21_V_per_m2": 2.73, "asymmetry": 0.04, "isotope": "2H", "quadrupole_coupling_size_MHz": 0.188, "highest_NQR_line_MHz": 0.143}, "H3": {"Vzz_1e21_V_per_m2": 2.66, "asymmetry": 0.05, "isotope": "2H", "quadrupole_coupling_size_MHz": 0.184, "highest_NQR_line_MHz": 0.14}, "Cl": {"Vzz_1e21_V_per_m2": 20.4, "asymmetry": 0.18, "Vzz_axis": "towards a neighbouring Pd", "isotope": "35Cl", "quadrupole_coupling_size_MHz": 40.2, "highest_NQR_line_MHz": 20.2}}}, "structure": {"cell": {"a": 22.603, "b": 5.133, "c": 13.893, "beta": 115.03}, "sites": [["Pd", "8f", 0.1625, 0.1902, 0.0013], ["C", "8f", 0.0499, 0.4652, 0.6537], ["C", "8f", 0.0693, 0.365, 0.0953], ["C", "8f", 0.0904, 0.2558, 0.702], ["C", "8f", 0.1632, 0.3944, 0.6413], ["C", "8f", 0.2244, 0.3789, 0.6321], ["N", "8f", 0.1257, 0.4021, 0.0875], ["N", "8f", 0.1474, 0.2215, 0.6966], ["N", "8f", 0.184, 0.2179, 0.3653], ["N", "8f", 0.2058, -0.0048, 0.9233], ["N", "8f", 0.2273, 0.2936, 0.3302], ["N", "8f", 0.2367, 0.4399, 0.0741], ["H", "8f", 0.0038, 0.5055, 0.1587], ["H", "8f", 0.0401, 0.2004, 0.0527], ["H", "8f", 0.0772, 0.1113, 0.7467], ["Cl", "8f", 0.0692, 0.0516, 0.4219]], "relaxed_in": "r²SCAN+rVV10", "starting_structure": "a measured one from the Crystallography Open Database"}, "ground_state": {"method": "r²SCAN+rVV10", "program": "dft", "energy_above_hull_meV_per_atom": 294, "magnetic_order": "none"}, "notes_on_the_results": {"notes": ["In 10²¹ V/m², Vzz comes out as −11.6 (asymmetry 0.08) at Pd. That isn't given as a value, since it's what is left of large parts that cancel, on which our codes have disagreed.", "By Löwdin's projections, Cl's p orbital along the axis of Vzz holds 1.62 electrons, and the two across it 1.96 each on average. These counts move charge from anions to cations, so they compare only between sites with like neighbours, and to about 0.03 electron. In our tests such counts followed large changes of a gradient, but not always those of about 10%.", "Where the asymmetry is near 1, Vzz's sign and axis say little."]}, "run_times": {"this_property": ["r²SCAN+rVV10 single point with electric field gradients (64 atoms, 60 k-points): 48 s on 16 vCPUs (Intel Xeon).", "r²SCAN+rVV10 single point (64 atoms, 60 k-points): 58 s on 16 vCPUs (Intel Xeon).", "Together these used 28 vCPU-minutes."]}}